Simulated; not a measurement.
{"series": "Selective deposition: a molecule's loss from a layer of each inhibitor on bare cubic TaN(100), distorted, by H₂ [hydrogen]", "what_changes": "the inhibitor", "about": "These values are gathered from the members' own records, and the series may have further members that aren't given here. A pair of members is compared in the methods that have both. The methods disagree on it if two put it in opposite orders, each by more than any stated margin, and it's otherwise too close to tell if one is within that margin. Signs are counted likewise. A percentage is null where the mean size is within the margin. Agreement between methods doesn't show that they're right.", "quantities": [{"quantity": "the energy of the fastest reaction's top, from the reactants, in eV", "methods_and_checks": ["Each member is the first loss from one small, full layer, of a molecule from its better-held half (or of the nearest pairs, for a disulfide). A molecule's going back as it came is left out of the losses by heat. Which sorts were searched depends on what lies near those molecules, such as a proton of the face's, so a difference between members may be their packings' doing. A lower path, or another reaction altogether, may exist. Plane-wave PAW DFT on slabs in the DFT code. Learned potentials proposed the structures, r²SCAN+rVV10 converged them, and any other method is a single point on those. Energies have no zero-point terms. The fastest of the searched reactions is taken for each member, by transition-state theory at 250 °C and 10 Pa, so its sort can change along the series. No rate can exceed the gas's collisions with a site. A star marks what is bound to the surface, and an amorphous face is one small patch, whose sites may not be typical. A product can fall back until its by-product leaves, or until a further step uses it up, which is assumed to take a second. An H atom that splits off an arriving molecule on a metal is assumed not to return. This method's transition states missed our check against measurements: r²SCAN+rVV10 put 18 of 19, mostly of small molecules on silicon and metals, lower against the gas than experiments do, and was off by 0.38 eV on average (76% of their mean size, or 3.7 decades in a rate at 250 °C), and rev-vdW-DF2 by 0.30 eV (59%). A second check judged r²SCAN+rVV10's mean errors by pass marks that we fixed beforehand. Its measurements are mostly of small molecules, and its desorptions mostly of weakly bound ones, near 200 K. The 55 free-energy barriers to desorption from metals were 22% off, mostly too high, which passes, but is no better than guessing one value for all (rev-vdW-DF2 was 30% off, mostly too low, and misses). Without Au and Ag r²SCAN+rVV10's error is 32%, which would miss. The 31 on bare oxides and graphite were 18% off, which passes (rev-vdW-DF2 was 29% off, and misses). The 20 prefactors of desorption were 1.5 decades off, mostly too high, which only just passes, but is no better than guessing one value for all. The 16 free-energy barriers to a first reaction on metals were 26% off, mostly too low, which misses (rev-vdW-DF2 was 26% off, mostly too low, and misses). The 14 free-energy barriers to a layer's decomposition on metals were 51% off, mostly too high, which misses, and is no better than guessing one value for all (rev-vdW-DF2 was 50% off, and misses). The worst was four times too high, in a perfect layer that left its fragments no free site, and 3 more layers gave no value. The 10 chances that a precursor reacts at a collision were 4.2 decades off, too high in 8, which misses, and is no better than guessing one value for all (rev-vdW-DF2 was 4.0 decades off, too high in 8, and misses). About half of those references are our estimates from the dose that saturates a face, whereas the calculation is for its best site. The 12 chances that H₂ or CH₄ reacts at a collision with a metal were 1.6 decades off, too high in 12, which passes (rev-vdW-DF2 was 1.0 decades off, too high in 10, and passes). The 43 full layers' densities were 27% off, which misses. On metals the outcome was right for 42 of 43 molecules that react on heating, and 18 of 27 that leave whole, which misses. Another 5 of its slowest cases hadn't ended. No rate was checked for a precursor of Mo, Ru or Hf, on a native oxide, or for any precursor on a layer. These are calculated steps on ideal slabs, and no forecast of whether or where a film grows, even where the methods agree. A rule that we built on such steps called 22 of 50 published cases of selective deposition rightly (44%), where always saying “no selectivity” gets 25. Our TaN(100) has only three planes, which may be too few. "], "members": [{"member": "AcOH [acetic acid]", "note": "C₂H₃O₂* + H₂ → AcOH + H*. In r²SCAN+rVV10 its products lie 1.63 eV above that top, which can matter more to its rate. ", "r²SCAN+rVV10": 1.16, "rev-vdW-DF2": 1.15, "optB88-vdW": 1.13}, {"member": "BuPO₃H₂ [butylphosphonic acid]", "note": "C₄H₁₀O₃P* + H₂ → BuPO₃H₂ + H*. Its top is the highest structure on the lowest way through all that DFT's search calculated, and may be no true saddle. In r²SCAN+rVV10 its products lie 2.01 eV above that top, which can matter more to its rate.", "r²SCAN+rVV10": 1.57, "rev-vdW-DF2": 1.52, "optB88-vdW": 1.53}, {"member": "BuSH [butanethiol]", "note": "C₄H₉S* + H₂ → BuSH + H*. Its top is no saddle, but a structure on the way that stands in for one, so it's rough. An estimate of a top's vibrations is raised by 0.07 eV at 500 K, which is the median excess of the calculated ones in like losses. In r²SCAN+rVV10 its products lie 0.47 eV above that top, which can matter more to its rate.", "r²SCAN+rVV10": 1.48, "rev-vdW-DF2": 1.65, "optB88-vdW": 1.73}, {"member": "SiMe₃(NMe₂) [(dimethylamino)trimethylsilane]", "note": "C₅H₁₄NSi* + H₂ → SiMe₃(NMe₂) + H*. In r²SCAN+rVV10 its products lie 0.60 eV above that top, which can matter more to its rate. The layer is crowded, in that its weakest molecule gains 0.5 eV less than a lone one in r²SCAN+rVV10. Any one molecule's loss can relieve that, so a fast loss may only thin the layer. ", "r²SCAN+rVV10": 0.41, "rev-vdW-DF2": 0.49, "optB88-vdW": 0.55}, {"member": "aniline", "note": "C₆H₆N* + H₂ → aniline + H*. In r²SCAN+rVV10 its products lie 1.03 eV above that top, which can matter more to its rate. ", "r²SCAN+rVV10": 0.45, "rev-vdW-DF2": 0.39, "optB88-vdW": 0.48}], "agreement": {"margin": 0.03, "all methods": {"on_each_member's_sign": {"agree": 5, "disagree": 0}, "on_each_pair's_order": {"agree": 8, "disagree": 2}}, "rev-vdW-DF2 against r²SCAN+rVV10": {"on_each_member's_sign": {"agree": 5, "disagree": 0}, "on_each_pair's_order": {"agree": 8, "disagree": 2}, "mean_difference": 0.026, "mean_absolute_difference_as_percent_of_the_mean_size": 7.3, "mean_absolute_difference_in_changes_between_members_as_percent_of_their_mean_size": 17.6}, "optB88-vdW against r²SCAN+rVV10": {"on_each_member's_sign": {"agree": 5, "disagree": 0}, "on_each_pair's_order": {"agree": 8, "disagree": 2}, "mean_difference": 0.07, "mean_absolute_difference_as_percent_of_the_mean_size": 9.7, "mean_absolute_difference_in_changes_between_members_as_percent_of_their_mean_size": 22.4}}}, {"quantity": "the fastest reaction's barrier from the bound molecule, in eV", "methods_and_checks": ["Each member is the first loss from one small, full layer, of a molecule from its better-held half (or of the nearest pairs, for a disulfide). A molecule's going back as it came is left out of the losses by heat. Which sorts were searched depends on what lies near those molecules, such as a proton of the face's, so a difference between members may be their packings' doing. A lower path, or another reaction altogether, may exist. Plane-wave PAW DFT on slabs in the DFT code. Learned potentials proposed the structures, r²SCAN+rVV10 converged them, and any other method is a single point on those. Energies have no zero-point terms. The fastest of the searched reactions is taken for each member, by transition-state theory at 250 °C and 10 Pa, so its sort can change along the series. No rate can exceed the gas's collisions with a site. A star marks what is bound to the surface, and an amorphous face is one small patch, whose sites may not be typical. A product can fall back until its by-product leaves, or until a further step uses it up, which is assumed to take a second. An H atom that splits off an arriving molecule on a metal is assumed not to return. This method's transition states missed our check against measurements: r²SCAN+rVV10 put 18 of 19, mostly of small molecules on silicon and metals, lower against the gas than experiments do, and was off by 0.38 eV on average (76% of their mean size, or 3.7 decades in a rate at 250 °C), and rev-vdW-DF2 by 0.30 eV (59%). A second check judged r²SCAN+rVV10's mean errors by pass marks that we fixed beforehand. Its measurements are mostly of small molecules, and its desorptions mostly of weakly bound ones, near 200 K. The 55 free-energy barriers to desorption from metals were 22% off, mostly too high, which passes, but is no better than guessing one value for all (rev-vdW-DF2 was 30% off, mostly too low, and misses). Without Au and Ag r²SCAN+rVV10's error is 32%, which would miss. The 31 on bare oxides and graphite were 18% off, which passes (rev-vdW-DF2 was 29% off, and misses). The 20 prefactors of desorption were 1.5 decades off, mostly too high, which only just passes, but is no better than guessing one value for all. The 16 free-energy barriers to a first reaction on metals were 26% off, mostly too low, which misses (rev-vdW-DF2 was 26% off, mostly too low, and misses). The 14 free-energy barriers to a layer's decomposition on metals were 51% off, mostly too high, which misses, and is no better than guessing one value for all (rev-vdW-DF2 was 50% off, and misses). The worst was four times too high, in a perfect layer that left its fragments no free site, and 3 more layers gave no value. The 10 chances that a precursor reacts at a collision were 4.2 decades off, too high in 8, which misses, and is no better than guessing one value for all (rev-vdW-DF2 was 4.0 decades off, too high in 8, and misses). About half of those references are our estimates from the dose that saturates a face, whereas the calculation is for its best site. The 12 chances that H₂ or CH₄ reacts at a collision with a metal were 1.6 decades off, too high in 12, which passes (rev-vdW-DF2 was 1.0 decades off, too high in 10, and passes). The 43 full layers' densities were 27% off, which misses. On metals the outcome was right for 42 of 43 molecules that react on heating, and 18 of 27 that leave whole, which misses. Another 5 of its slowest cases hadn't ended. No rate was checked for a precursor of Mo, Ru or Hf, on a native oxide, or for any precursor on a layer. These are calculated steps on ideal slabs, and no forecast of whether or where a film grows, even where the methods agree. A rule that we built on such steps called 22 of 50 published cases of selective deposition rightly (44%), where always saying “no selectivity” gets 25. Our TaN(100) has only three planes, which may be too few. "], "members": [{"member": "AcOH [acetic acid]", "note": "C₂H₃O₂* + H₂ → AcOH + H*. In r²SCAN+rVV10 its products lie 1.63 eV above that top, which can matter more to its rate. ", "r²SCAN+rVV10": 1.23, "rev-vdW-DF2": 1.2, "optB88-vdW": 1.21}, {"member": "SiMe₃(NMe₂) [(dimethylamino)trimethylsilane]", "note": "C₅H₁₄NSi* + H₂ → SiMe₃(NMe₂) + H*. In r²SCAN+rVV10 its products lie 0.60 eV above that top, which can matter more to its rate. The layer is crowded, in that its weakest molecule gains 0.5 eV less than a lone one in r²SCAN+rVV10. Any one molecule's loss can relieve that, so a fast loss may only thin the layer. ", "r²SCAN+rVV10": 0.53, "rev-vdW-DF2": 0.51, "optB88-vdW": 0.6}, {"member": "aniline", "note": "C₆H₆N* + H₂ → aniline + H*. In r²SCAN+rVV10 its products lie 1.03 eV above that top, which can matter more to its rate. ", "r²SCAN+rVV10": 0.74, "rev-vdW-DF2": 0.61, "optB88-vdW": 0.7}], "agreement": {"margin": 0.03, "all methods": {"on_each_member's_sign": {"agree": 3, "disagree": 0}, "on_each_pair's_order": {"agree": 3, "disagree": 0}}, "rev-vdW-DF2 against r²SCAN+rVV10": {"on_each_member's_sign": {"agree": 3, "disagree": 0}, "on_each_pair's_order": {"agree": 3, "disagree": 0}, "mean_difference": -0.06, "mean_absolute_difference_as_percent_of_the_mean_size": 7.2, "mean_absolute_difference_in_changes_between_members_as_percent_of_their_mean_size": 15.7}, "optB88-vdW against r²SCAN+rVV10": {"on_each_member's_sign": {"agree": 3, "disagree": 0}, "on_each_pair's_order": {"agree": 3, "disagree": 0}, "mean_difference": 0.00333, "mean_absolute_difference_as_percent_of_the_mean_size": 5.2, "mean_absolute_difference_in_changes_between_members_as_percent_of_their_mean_size": 15.7}}}, {"quantity": "the fastest reaction's effective free-energy barrier G at 250 °C and 10 Pa, in eV, such that its rate for a site is (kT/h) exp(−G/kT)", "methods_and_checks": ["Each member is the first loss from one small, full layer, of a molecule from its better-held half (or of the nearest pairs, for a disulfide). A molecule's going back as it came is left out of the losses by heat. Which sorts were searched depends on what lies near those molecules, such as a proton of the face's, so a difference between members may be their packings' doing. A lower path, or another reaction altogether, may exist. Plane-wave PAW DFT on slabs in the DFT code. Learned potentials proposed the structures, r²SCAN+rVV10 converged them, and any other method is a single point on those. Energies have no zero-point terms. The fastest of the searched reactions is taken for each member, by transition-state theory at 250 °C and 10 Pa, so its sort can change along the series. No rate can exceed the gas's collisions with a site. A star marks what is bound to the surface, and an amorphous face is one small patch, whose sites may not be typical. A product can fall back until its by-product leaves, or until a further step uses it up, which is assumed to take a second. An H atom that splits off an arriving molecule on a metal is assumed not to return. This method's transition states missed our check against measurements: r²SCAN+rVV10 put 18 of 19, mostly of small molecules on silicon and metals, lower against the gas than experiments do, and was off by 0.38 eV on average (76% of their mean size, or 3.7 decades in a rate at 250 °C), and rev-vdW-DF2 by 0.30 eV (59%). A second check judged r²SCAN+rVV10's mean errors by pass marks that we fixed beforehand. Its measurements are mostly of small molecules, and its desorptions mostly of weakly bound ones, near 200 K. The 55 free-energy barriers to desorption from metals were 22% off, mostly too high, which passes, but is no better than guessing one value for all (rev-vdW-DF2 was 30% off, mostly too low, and misses). Without Au and Ag r²SCAN+rVV10's error is 32%, which would miss. The 31 on bare oxides and graphite were 18% off, which passes (rev-vdW-DF2 was 29% off, and misses). The 20 prefactors of desorption were 1.5 decades off, mostly too high, which only just passes, but is no better than guessing one value for all. The 16 free-energy barriers to a first reaction on metals were 26% off, mostly too low, which misses (rev-vdW-DF2 was 26% off, mostly too low, and misses). The 14 free-energy barriers to a layer's decomposition on metals were 51% off, mostly too high, which misses, and is no better than guessing one value for all (rev-vdW-DF2 was 50% off, and misses). The worst was four times too high, in a perfect layer that left its fragments no free site, and 3 more layers gave no value. The 10 chances that a precursor reacts at a collision were 4.2 decades off, too high in 8, which misses, and is no better than guessing one value for all (rev-vdW-DF2 was 4.0 decades off, too high in 8, and misses). About half of those references are our estimates from the dose that saturates a face, whereas the calculation is for its best site. The 12 chances that H₂ or CH₄ reacts at a collision with a metal were 1.6 decades off, too high in 12, which passes (rev-vdW-DF2 was 1.0 decades off, too high in 10, and passes). The 43 full layers' densities were 27% off, which misses. On metals the outcome was right for 42 of 43 molecules that react on heating, and 18 of 27 that leave whole, which misses. Another 5 of its slowest cases hadn't ended. No rate was checked for a precursor of Mo, Ru or Hf, on a native oxide, or for any precursor on a layer. These are calculated steps on ideal slabs, and no forecast of whether or where a film grows, even where the methods agree. A rule that we built on such steps called 22 of 50 published cases of selective deposition rightly (44%), where always saying “no selectivity” gets 25. Our TaN(100) has only three planes, which may be too few. "], "members": [{"member": "AcOH [acetic acid]", "note": "C₂H₃O₂* + H₂ → AcOH + H*. In r²SCAN+rVV10 its products lie 1.63 eV above that top, which can matter more to its rate. In r²SCAN+rVV10 that rate is 10^-19.5 s⁻¹. ", "r²SCAN+rVV10": 3.38, "rev-vdW-DF2": 3.22, "optB88-vdW": 3.39}, {"member": "BuPO₃H₂ [butylphosphonic acid]", "note": "C₄H₁₀O₃P* + H₂ → BuPO₃H₂ + H*. Its top is the highest structure on the lowest way through all that DFT's search calculated, and may be no true saddle. In r²SCAN+rVV10 its products lie 2.01 eV above that top, which can matter more to its rate. In r²SCAN+rVV10 that rate is 10^-24.2 s⁻¹.", "r²SCAN+rVV10": 3.86, "rev-vdW-DF2": 3.49, "optB88-vdW": 3.85}, {"member": "BuSH [butanethiol]", "note": "C₄H₉S* + H₂ → BuSH + H*. Its top is no saddle, but a structure on the way that stands in for one, so it's rough. An estimate of a top's vibrations is raised by 0.07 eV at 500 K, which is the median excess of the calculated ones in like losses. In r²SCAN+rVV10 its products lie 0.47 eV above that top, which can matter more to its rate. In r²SCAN+rVV10 that rate is 10^-11.4 s⁻¹.", "r²SCAN+rVV10": 2.54, "rev-vdW-DF2": 2.7, "optB88-vdW": 2.79}, {"member": "SiMe₃(NMe₂) [(dimethylamino)trimethylsilane]", "note": "C₅H₁₄NSi* + H₂ → SiMe₃(NMe₂) + H*. In r²SCAN+rVV10 its products lie 0.60 eV above that top, which can matter more to its rate. In r²SCAN+rVV10 that rate is 10^-1.7 s⁻¹. The layer is crowded, in that its weakest molecule gains 0.5 eV less than a lone one in r²SCAN+rVV10. Any one molecule's loss can relieve that, so a fast loss may only thin the layer. ", "r²SCAN+rVV10": 1.53, "rev-vdW-DF2": 1.61, "optB88-vdW": 1.67}, {"member": "aniline", "note": "C₆H₆N* + H₂ → aniline + H*. In r²SCAN+rVV10 its products lie 1.03 eV above that top, which can matter more to its rate. In r²SCAN+rVV10 that rate is 10^-6.3 s⁻¹. ", "r²SCAN+rVV10": 2.0, "rev-vdW-DF2": 1.78, "optB88-vdW": 1.99}], "agreement": {"margin": 0.05, "all methods": {"on_each_member's_sign": {"agree": 5, "disagree": 0}, "on_each_pair's_order": {"agree": 10, "disagree": 0}}, "rev-vdW-DF2 against r²SCAN+rVV10": {"on_each_member's_sign": {"agree": 5, "disagree": 0}, "on_each_pair's_order": {"agree": 10, "disagree": 0}, "mean_difference": -0.102, "mean_absolute_difference_as_percent_of_the_mean_size": 7.4, "mean_absolute_difference_in_changes_between_members_as_percent_of_their_mean_size": 22.5}, "optB88-vdW against r²SCAN+rVV10": {"on_each_member's_sign": {"agree": 5, "disagree": 0}, "on_each_pair's_order": {"agree": 10, "disagree": 0}, "mean_difference": 0.076, "mean_absolute_difference_as_percent_of_the_mean_size": 3.2, "mean_absolute_difference_in_changes_between_members_as_percent_of_their_mean_size": 11.1}}}]}